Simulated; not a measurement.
{"formula": "Cs3Sr2UTe6", "space_group": "C2/m", "property": "electric field gradients and quadrupole couplings", "method": {"name": "r²SCAN+rVV10", "program": "dft", "known_error": "In our tests on 74 crystals, none a known magnet or with a U, 83 quadrupole couplings lay typically 10% from the measured ones, but small ones can be far off, and in four salts with nearly degenerate d orbitals Fe's Mössbauer splittings were mostly 1.6 to 3 times too large."}, "notes": ["The gradients are for atoms at rest. Vzz is the tensor's principal value of largest size. A coupling is the size of eQVzz/h, for the isotope's tabulated quadrupole moment Q (Stone, IAEA, INDC(NDS)-0833, 2021). A site's number counts its element's sites in the structure's order.", "Spin–orbit coupling is left out, which can move the gradients at and beside U and Te. In our tests it moved some heavy elements' by next to nothing, and Bi's in Bi₂Se₃ by over half.", "The remaining notes are on the crystal's structure and ground state.", "A partly filled 5f shell has several states in r²SCAN, and a calculation can end in one that is up to 0.1 eV per atom above the lowest, with another gap and another ranking of the magnetic orders.", "The ground state's moments on uranium are the spins alone, without the orbital moments that spin–orbit coupling brings. The real moments on uranium, and their order, may be quite different, or they may vanish.", "With moments on an open 5f shell, the gap in r²SCAN+rVV10 was typically one to two thirds of HSE06's in our tests, both without spin–orbit coupling, which may narrow them.", "r²SCAN+rVV10 can choose the wrong magnetic order, or give one to a crystal that really has none."], "structure": {"cell": {"a": 8.166, "b": 14.097, "c": 9.206, "beta": 107.03}, "sites": [["Cs", "2a", 0, 0, 0], ["Cs", "4g", 0, 0.3224, 0], ["Sr", "4h", 0, 0.1651, 0.5], ["U", "2d", 0, 0.5, 0.5], ["Te", "4i", 0.2643, 0, 0.7006], ["Te", "8j", 0.2169, 0.3475, 0.6948]], "relaxed_in": "r²SCAN+rVV10", "starting_structure": "a calculated one from the Alexandria database"}, "values": {"sites": {"Cs1": {"Vzz_1e21_V_per_m2": -9.54, "asymmetry": 0.11, "Vzz_axis": "at 37° to its shortest bond (to Te)", "isotope": "133Cs", "quadrupole_coupling_size_MHz": 0.791, "highest_NQR_line_MHz": 0.169}, "Cs2": {"Vzz_1e21_V_per_m2": -8.4, "asymmetry": 0.04, "Vzz_axis": "at 36° to its shortest bond (to Te)", "isotope": "133Cs", "quadrupole_coupling_size_MHz": 0.697, "highest_NQR_line_MHz": 0.149}, "Sr": {"Vzz_1e21_V_per_m2": 1.31, "asymmetry": 0.37, "isotope": "87Sr", "quadrupole_coupling_size_MHz": 9.64, "highest_NQR_line_MHz": 1.59}, "U": {"Vzz_1e21_V_per_m2": null}, "Te1": {"Vzz_1e21_V_per_m2": 6.68, "asymmetry": 0.09}, "Te2": {"Vzz_1e21_V_per_m2": 6.43, "asymmetry": 0.2}}}, "ground_state": {"method": "r²SCAN+rVV10", "program": "dft", "energy_above_hull_meV_per_atom": 6, "magnetic_order": "antiferromagnetic"}, "notes_on_the_results": {"notes": ["In 10²¹ V/m², Vzz comes out as +1.16 (asymmetry 0.76) at U. That isn't given as a value, since the f shell may be partly filled, and this calculation can't be relied on for which of its orbitals are filled.", "The gradients are those of the magnetic state, whose order, uneven filling of the orbitals or slight distortion can give a site a gradient or an asymmetry that the structure's symmetry forbids. Where it makes a site's atoms differ, the largest is given. Vzz runs from +6.18 to +6.43 at Te2. An NQR line leaves out the hyperfine field of that order, which would split it."]}, "run_times": {"this_property": ["r²SCAN+rVV10 single point with electric field gradients (24 atoms, 48 k-points, spin-polarised): 2.8 min on 16 vCPUs (Intel Xeon)."]}}